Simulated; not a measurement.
{"formula": "Ta5Se2", "space_group": "I4/mmm", "property": "electric field gradients and quadrupole couplings", "method": {"name": "r²SCAN+rVV10", "program": "dft", "known_error": "In our tests on 74 crystals, 83 quadrupole couplings of various elements lay typically 10% from the measured ones, and within 25% four times in five, though small ones can be far off."}, "notes": ["The gradients are for atoms at rest. Vzz is the tensor's principal value of largest size. A coupling is the size of eQVzz/h, for the isotope's tabulated quadrupole moment Q (Stone, IAEA, INDC(NDS)-0833, 2021). A site's number counts its element's sites in the structure's order.", "Spin–orbit coupling is left out, which can move the gradients at and beside Ta. In our tests it moved some heavy elements' by next to nothing, and Bi's in Bi₂Se₃ by over half."], "caution": "Some of these results are doubtful; see the notes after them.", "values": {"sites": {"Ta1": {"Vzz_1e21_V_per_m2": 6.63, "asymmetry": 0.0, "Vzz_axis": "along c", "isotope": "181Ta", "quadrupole_coupling_size_MHz": 509, "highest_NQR_line_MHz": 109}, "Ta2": {"Vzz_1e21_V_per_m2": 0.85, "asymmetry": 0.0, "Vzz_axis": "along c", "isotope": "181Ta", "quadrupole_coupling_size_MHz": 65.1, "highest_NQR_line_MHz": 14.0}, "Ta3": {"Vzz_1e21_V_per_m2": 13.8, "asymmetry": 0.0, "Vzz_axis": "along c (along its bonds to Se and Ta)", "isotope": "181Ta", "quadrupole_coupling_size_MHz": 1057, "highest_NQR_line_MHz": 226}, "Se": {"Vzz_1e21_V_per_m2": 6.22, "asymmetry": 0.0}}}, "structure": {"cell": {"a": 3.353, "c": 23.38}, "sites": [["Ta", "2a", 0, 0, 0], ["Ta", "4e", 0, 0, 0.1377], ["Ta", "4e", 0, 0, 0.4317], ["Se", "4e", 0, 0, 0.3098]], "relaxed_in": "r²SCAN+rVV10", "starting_structure": "a calculated one, made by putting other elements into a structure from the Materials Project or the Crystallography Open Database and relaxing it with the learned potential PET-OMat"}, "ground_state": {"method": "r²SCAN+rVV10", "program": "dft", "energy_above_hull_meV_per_atom": 0, "magnetic_order": "none"}, "notes_on_the_results": {"notes": ["By Löwdin's projections, Ta1's d orbitals hold 4.05 electrons, and dxy + dx²−y² − (dxz + dyz)/2 − dz² is +0.04, with z along the axis of Vzz; Ta2's d orbitals hold 4.09 electrons, and dxy + dx²−y² − (dxz + dyz)/2 − dz² is −0.19, with z along the axis of Vzz; Ta3's d orbitals hold 4.10 electrons, and dxy + dx²−y² − (dxz + dyz)/2 − dz² is −0.01, with z along the axis of Vzz. These counts move charge from anions to cations, so they compare only between sites with like neighbours, and to about 0.03 electron. A positive imbalance makes Vzz more positive, but uneven p orbitals, which aren't counted, often outweigh it.", "At Se, a coarser mesh of k-points may change the gradient by up to a quarter, or by 0.04 × 10²¹ V/m² where it is small."]}, "run_times": {"this_property": ["r²SCAN+rVV10 single point with electric field gradients, 2 runs (7 atoms): 9 s (1,600 k-points) and 11 s (3,125 k-points) on 16 vCPUs (AMD EPYC).", "r²SCAN+rVV10 single point (7 atoms, 675 k-points): 18 s on 4 vCPUs (AMD EPYC).", "Together these used 6.5 vCPU-minutes."]}}